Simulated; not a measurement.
{"formula": "NbW2Mo8", "space_group": "C2/m", "property": "Bader charges", "method": {"name": "r²SCAN, with Bader's analysis of the density", "program": "our DFT code", "known_error": "In our tests on over 100 crystals, our DFT code's and VASP's mean charges of an element differed by 0.01 e in the median, and by about 0.3 e at most, in perchlorates, where our DFT code's match a calculation with all the electrons."}, "notes": ["Sites are numbered by element in the order of the structure's list, and are given only where an element's atoms differ by 0.05 e or more.", "A Bader charge is not an oxidation state: in a salt it's usually smaller, and in an alloy it also counts how the atoms share the space.", "Our own script averages the atoms' charges, and gives any maximum of the density on a bond between two like atoms of a non-metal or metalloid to those atoms.", "Electrons between the atoms, as in an electride, count as an atom's unless the density has a maximum there.", "The values leave out spin–orbit coupling."], "structure": {"cell": {"a": 13.054, "b": 4.479, "c": 6.897, "beta": 120.03}, "sites": [["Nb", "2a", 0, 0, 0], ["W", "4i", 0.2722, 0, 0.364], ["Mo", "4i", 0.091, 0, 0.4557], ["Mo", "4i", 0.1829, 0, 0.9075], ["Mo", "4i", 0.3621, 0, 0.8171], ["Mo", "4i", 0.4549, 0, 0.2743]], "relaxed_in": "r²SCAN", "starting_structure": "a calculated one from the Alexandria database"}, "values": {"mean_charges_e": {"Nb": 0.72, "W": -0.16, "Mo": -0.05}, "charges_of_unlike_sites_e": {"Mo1": -0.05, "Mo2": -0.02, "Mo3": -0.1, "Mo4": -0.03}, "mean_basin_volumes_Å3": {"Nb": 14.0, "W": 17.0, "Mo": 15.8}}, "ground_state": {"method": "r²SCAN", "program": "our DFT code", "energy_above_hull_meV_per_atom": 4, "magnetic_order": "none"}, "run_times": {"this_property": ["Our DFT code, r²SCAN single point with Bader charges (11 atoms, 560 k-points): 25 s on 16 vCPUs (AMD EPYC)."]}}